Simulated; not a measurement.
{"formula": "Ca4TiN4", "space_group": "P-1", "property": "point defect", "of": {"defect": "Al on Ti's site"}, "method": {"name": "HSE06 supercell at one k-point, with the atoms held where r²SCAN left them after a search in PBEsol, and corrected for its size", "program": "VASP 6.6.1, with our DFT code for the band gap and the permittivities, and pydefect 0.10.1 for the correction", "known_error": "Only two deep acceptors' levels were checked, which were 0.06 and 0.13 eV deeper than measured; it binds localised holes less deeply than our study in r²SCAN, by up to 2 eV in the widest gaps."}, "notes": ["Charges from +3 to −1 were calculated, in a supercell of 54 atoms whose images lie 9.8 Å apart. There, at one mean-value k-point, away from Γ, VASP relaxed 18 defect structures with PBEsol, and then, with r²SCAN, the best at each charge that the defect held. A relaxation stops, often at its first step in the second functional, once it is predicted to gain under 4 meV more in the first or 8 meV in the second, and that gain is counted. One that runs out of steps may have up to 50 meV left. The size correction (after Kumagai and Oba) uses a static permittivity of 14.0 to 18.1 by axis.", "VASP then ran HSE06 on six of the defect's structures and on the perfect cell, with the atoms held. Those are the states that were stable in r²SCAN or might become so, and the hybrid hasn't tested any other charge. The valence-band top is the perfect cell's highest level, moved by r²SCAN's step from its k-point to the true top, and the gap of 2.5 eV is HSE06's by our DFT code.", "Only the nearest neighbours are listed, so longer bonds may be left out.", "The remaining notes are on the crystal's structure and ground state.", "The gap in r²SCAN is typically 20 to 30% too narrow, by our tests."], "caution": "Some of these results are doubtful; see the notes after them.", "structure": {"cell": {"a": 5.972, "b": 6.009, "c": 8.957, "alpha": 71.69, "beta": 79.55, "gamma": 67.97}, "sites": [["Ca", "2i", 0.2287, 0.4204, 0.3231], ["Ca", "2i", 0.2358, 0.9543, 0.1063], ["Ca", "2i", 0.2611, 0.7703, 0.5189], ["Ca", "2i", 0.2706, 0.5191, 0.9274], ["Ti", "2i", 0.284, 0.1523, 0.7435], ["N", "2i", 0.0294, 0.2916, 0.8898], ["N", "2i", 0.1186, 0.1674, 0.5718], ["N", "2i", 0.482, 0.3649, 0.696], ["N", "2i", 0.487, 0.824, 0.8639]], "relaxed_in": "r²SCAN", "starting_structure": "a measured one from the Crystallography Open Database"}, "values": {"host_band_gap_eV": 2.48, "stable_charges": null, "transition_levels": [{"charges": "+2/0", "above_valence_band_eV": null, "below_conduction_band_eV": null}, {"charges": "0/-1", "above_valence_band_eV": 0.62, "below_conduction_band_eV": 1.86}]}, "ground_state": {"method": "r²SCAN", "program": "our DFT code", "energy_above_hull_meV_per_atom": 0, "magnetic_order": "none"}, "notes_on_the_results": {"notes": ["The study in r²SCAN has these doubts. The closed shell at a charge of +1 came out unstable beside a stable open one, from whose structure it wasn't started. So a lower form or spin of it may have been missed, and its energy and levels aren't settled. The hybrid ran only on its structures, so a level beside a charge of +1 isn't settled here either.", "As the Fermi level rises through the gap, the defect's charge seems to go from +2 to 0, then −1. (+2/0) isn't settled, and came out 0.40 eV above the valence-band top and 2.08 eV below the conduction-band bottom. It takes more than one electron at once (negative U), and there the charge +1 lies 0.13 eV higher. (0/−1) lies 0.62 eV above the valence-band top and 1.86 eV below the conduction-band bottom.", "Counting from the valence-band top, the study from r²SCAN's energies, in the same gap, has (+2/0) unsettled at 0.23 eV; (0/−1) at 0.68 eV. That study's energy at a charge of 0 isn't plain r²SCAN's, whose self-interaction tends to spread a carrier. The trapped hole's energy is taken from its orbital, as calculated in the same structure without that carrier. Not all of that study's levels are settled.", "At a charge of −1, it has 4 N at 1.92 to 1.97 Å, where Ti had 4 N at 1.93 to 1.97 Å. At a charge of 0, with one unpaired electron and 85% of the atoms' spin on two N, it has 4 N at 1.91 to 1.95 Å, where Ti had 4 N at 1.93 to 1.97 Å. At a charge of +2, with one unpaired electron and 89% of the atoms' spin on two N, it has 4 N at 1.83 to 1.95 Å, where Ti had 4 N at 1.93 to 1.97 Å, and lies 0.4 Å off the site, and one N atom has moved 1.1 Å off its site, and two N have formed a bond of 1.45 Å.", "At a charge of +3, HSE06 leaves a force of 2.2 eV/Å, net of any in the perfect cell, on an atom of a localised state that misses being stable by 0.49 eV, so that state might gain up to some tenths of an eV by relaxing. With self-interaction taken out, the study in r²SCAN traps a hole 0.68 eV from the valence-band top, at a charge of 0. Methods can differ by half an eV or more on such a carrier, even on one structure.", "HSE06 often makes so wide a gap too narrow, by a few tenths of an eV or, in the widest, by over 2 eV, so levels may lie further from one edge or both than is given, and one just inside the true gap may be missed."]}, "run_times": {"this_property": ["Our DFT code, r²SCAN single point (18 atoms, 32 k-points): 10 s on 4 vCPUs (AMD EPYC).", "Our DFT code, HSE06 single point (18 atoms, 32 k-points): 2.0 min on 16 vCPUs (AMD EPYC).", "Our DFT code, r²SCAN single point with band energies (18 atoms, 75 k-points, bands at 4 k-points): 7 s on 16 vCPUs (AMD EPYC).", "Our DFT code, r²SCAN DFPT Γ-point phonons, permittivity and Born charges with their ground state (18 atoms, 60 k-points, further k-points of its own for the field's response): 84 s on 16 vCPUs (AMD EPYC).", "pydefect, finite-size charge corrections, 27 runs: 1 to 3 s each on 4 vCPUs, summing to 57 s.", "Its runs, timed or not, include those on the perfect crystal, and the semilocal search for the defect's structures."]}}